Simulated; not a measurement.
{"title": "HF breaking the Si–Si dimer bond of (*Ge)₂(*SiH)SiF, on Si(100)-(2×1), with one H on each dimer atom", "sort": "cleavage of a dimer bond", "process": "chemical etching, by neutral molecules or atoms in a vacuum, with no ions, light or solvent", "equation": "(*Ge)₂(*SiH)SiF + HF(g) → (*Ge)₂SiF₂ + *SiH₂", "notation": "A star marks an atom that is bound to the rest of the solid, a dot a dangling bond, and (g) one molecule or atom in the gas.", "surface": "Si(100)-(2×1), with one H on each dimer atom. Ge took the place of two of the Si atoms that bind the reacting atom to the solid. On the reacting Si atom, F took the place of H.", "molecules": ["HF, hydrogen fluoride"], "series": [{"series": "A molecule breaks one of a surface atom's bonds (the etchant: HF; the surface: Si(100)-(2×1), with one H on each dimer atom; the site: 1; the bond: to *SiH (a dimer bond); the atom's end groups: F; the atom's bonds to the solid: 3; the atom's replaced neighbours: 2 Ge)", "what_changes": "the proton's relay", "here": "none"}, {"series": "A molecule breaks one of a surface atom's bonds (the etchant: HF; the proton's relay: none; the surface: Si(100)-(2×1), with one H on each dimer atom; the site: 1; the atom's end groups: F; the atom's bonds to the solid: 3; the atom's replaced neighbours: 2 Ge; the kind of bond: one to the solid)", "what_changes": "the bond", "here": "to *SiH (a dimer bond)"}, {"series": "A molecule breaks one of a surface atom's bonds (the etchant: HF; the proton's relay: none; the surface: Si(100)-(2×1), with one H on each dimer atom; the site: 1; the atom's end groups: F; the atom's bonds to the solid: 3; the kind of bond: one to the solid)", "what_changes": "the atom's replaced neighbours, and where an atom has unlike bonds the one that breaks", "here": "2 Ge, bond to *SiH (a dimer bond)"}], "method": {"slab": "The slab was cut from the bulk crystal, with 7 atomic layers and an H-capped back. The lowest 2 layers and their H are held. For this record DFT relaxed all but the 32 held atoms of the slab's 80 (Ge₂Si₅₄H₂₃F), in a periodic cell of 10.87 by 10.87 Å at 90° (1.18 nm²) that is 25 Å high.", "dft": "Plane-wave PAW DFT, with a cutoff of 570 eV (around which the plane waves fade out), a 2×2 mesh of k-points shifted from Γ by 0.5 and 0.5 of a step, Gaussian smearing of 0.01 eV and a dipole correction. Each gas is one molecule in a box, at the same cutoff. Structures were converged on r²SCAN+rVV10's own forces, to 0.03 eV/Å unless a doubt says otherwise, by our optimiser, in which a learned potential only chooses the next point. Each energy is then a single point with a search for lower electronic states, magnetic ones included. The values in HSE06-D3(BJ), rev-vdW-DF2, RPBE and ωB97M-V are such single points on r²SCAN+rVV10's structures, and not those methods' own minima or saddles. RPBE has no dispersion term, so can put a state that dispersion binds, as it does a large adsorbed molecule, far too high.", "search": "Paths were searched with the potential PET-MAD (PET-MAD-S 1.6, learned from r²SCAN without spin), with D3(BJ) added. From 1 choice of reacting atoms it relaxed 97 poses with the bonds half made, tried to climb from 3 of them to saddles, and drove the bonds from 10 other starts, and found 9 paths, repeats included. 3 of the lowest paths were then tried in DFT. The record gives one that runs downhill from the gas if there is one, and otherwise the lowest, preferring those without side reactions. Each saddle has a negative curvature in DFT, and was followed down on both sides. A lower path, or another reaction altogether, may exist. Any barrier between the gas and the path's start wasn't searched for in DFT. Beside those counts, a second search from 23 new starts, with another learned potential, offered DFT one further path. The path that is given came from it. The lowest product was also sought by a second search, from new starts.", "clusters": "A value “on a cluster” is the slab's in ωB97M-V, plus the named method's less ωB97M-V's on H14F2Ge2Si7, which is cut from each structure around the reacting atoms, with H on its 12 cut bonds. A gas is its own cluster. Those runs are the DFT code's, all-electron and scalar-relativistic, with the functionals in x2c-TZVPPall with added diffuse functions, and with no counterpoise correction. CCSD(T) is on restricted Hartree–Fock orbitals, with a frozen core and frozen natural orbitals, in x2c-TZVPPall, and MP2 adds the step to x2c-QZVPPall with diffuse functions, without extrapolating. Whatever the cluster leaves out, such as most of a molecule's binding by dispersion, stays the hybrid's. As a test of the cut, the change from r²SCAN+rVV10 to ωB97M-V in the barrier differs by 0.02 eV between cluster and slab, or 1% of that value.", "zero_point_terms": "They are harmonic, from the vibrations of 10 atoms at and around the reacting bonds, with all the others held.", "warnings": "The optimiser's points go through the program's interface for dynamics, which can warn of a trajectory's energy whenever the search jumps to an unrelated structure. A real change of electronic state at a given structure shows against its single point, and is then listed as a doubt."}, "known_errors": ["Where 17 saddles from the same search were set against experiments, mostly for small molecules on silicon and metals, r²SCAN+rVV10's energy from the gas was off by 0.38 eV on average (70% of their mean size), and too low in 16. Against seven measured activation energies of eliminations from silanes, halodisilanes and germanes in the gas, r²SCAN+rVV10 with zero-point terms was off by 0.18 eV on average (8%), and missed our mark on the changes between like reactions (0.28 eV off, or about 100% of their mean size). On those molecules ωB97M-V (7%) and CCSD(T) (5%) met our marks. The highest step of one atom's removal didn't predict the measured activation energies of eight whole etches of Si and SiO₂, and missed our mark. Three of those, all by halogens or their atoms, had a stage for which no path to a stable product was found, and the other five were off by 0.8 eV on average (about 80%).", "In a random 44 steps with a whole barrier, a harder search from another seed moved that by a mean 0.04 eV (3%), and lowered no highest saddle by over 0.05 eV, but in two it found only a barrier 0.3 or 0.5 eV (5 or 48%) higher. Of eight with a partial or stray path, it lowered one by 1.05 eV (75% of those barriers' mean). Of 11 with no barrier, it gave a saddle in one. ", "Energies are electronic ones, extrapolated to no smearing, with no zero-point, thermal or entropy terms and no spin–orbit coupling. They hold for this slab and coverage, and the slab's size wasn't varied for this case."], "doubts": ["This is the flat monohydride, whereas a wafer that was last cleaned in HF is rougher and richer in H."], "reacting_bonds": {"mechanism_searched": "The reacting Si atom gains F, and the Si atom from which it parts gains H.", "site_and_mechanism": "directly", "bonds_to_form": ["Si49–F81", "Si52–H82"], "bonds_to_break": ["F81–H82", "Si49–Si52"]}, "outcome": "One saddle was found on the path.", "values": [{"quantity": "barrier", "definition": "The energy of the saddle less that of the adsorbed complex. The path itself starts 0.05 eV above the latter, and no barrier between those two was calculated.", "eV": {"r²SCAN+rVV10": 1.47, "CCSD(T) on a cluster": 1.76, "HSE06-D3(BJ)": 1.56, "rev-vdW-DF2": 1.41, "RPBE": 1.5, "ωB97M-V": 1.62}, "agreement": "The slab's 4 methods with dispersion span 0.21 eV, or 14% of r²SCAN+rVV10's value.", "zero_point_term_to_add_eV": {"r²SCAN+rVV10": -0.1}}, {"quantity": "saddle's energy from the gas", "definition": "The energy of the saddle less that of the reactants apart. It's negative where the saddle lies below the gas's level.", "eV": {"r²SCAN+rVV10": 1.1, "CCSD(T) on a cluster": 1.42, "HSE06-D3(BJ)": 1.24, "rev-vdW-DF2": 1.09, "RPBE": 1.43, "ωB97M-V": 1.26}, "agreement": "The slab's 4 methods with dispersion agree on the sign, and span 0.17 eV, or 15% of r²SCAN+rVV10's value. RPBE, without dispersion, has the same sign as r²SCAN+rVV10.", "zero_point_term_to_add_eV": {"r²SCAN+rVV10": -0.03}}, {"quantity": "reverse barrier", "definition": "The energy of the saddle less that of the path's end.", "eV": {"r²SCAN+rVV10": 2.69, "CCSD(T) on a cluster": 2.99, "HSE06-D3(BJ)": 2.63, "rev-vdW-DF2": 2.51, "RPBE": 2.4, "ωB97M-V": 2.91}, "agreement": "The slab's 4 methods with dispersion span 0.40 eV, or 15% of r²SCAN+rVV10's value.", "zero_point_term_to_add_eV": {"r²SCAN+rVV10": -0.07}}, {"quantity": "adsorption energy", "definition": "The energy of the adsorbed complex less that of the reactants apart. It's negative where the gas binds, before it reacts. Only places near the reacting sites were searched.", "eV": {"r²SCAN+rVV10": -0.37, "CCSD(T) on a cluster": -0.34, "HSE06-D3(BJ)": -0.32, "rev-vdW-DF2": -0.33, "RPBE": -0.07, "ωB97M-V": -0.36}, "agreement": "The slab's 4 methods with dispersion agree on the sign, and span 0.05 eV, or 14% of r²SCAN+rVV10's value. RPBE, without dispersion, has the same sign as r²SCAN+rVV10.", "zero_point_term_to_add_eV": {"r²SCAN+rVV10": 0.07}}, {"quantity": "reaction energy", "definition": "The energy of the path's end less that of the reactants apart. It's negative where the step releases energy. The product is the minimum in which this path ends, and may not be the lowest.", "eV": {"r²SCAN+rVV10": -1.59, "CCSD(T) on a cluster": -1.57, "HSE06-D3(BJ)": -1.39, "rev-vdW-DF2": -1.43, "RPBE": -0.97, "ωB97M-V": -1.65}, "agreement": "The slab's 4 methods with dispersion agree on the sign, and span 0.26 eV, or 16% of r²SCAN+rVV10's value. RPBE, without dispersion, has the same sign as r²SCAN+rVV10.", "zero_point_term_to_add_eV": {"r²SCAN+rVV10": 0.03}}], "rate_constants": {"about": "log₁₀ of rates in s⁻¹ over one saddle at one site, by harmonic transition-state theory. Each takes its method's energies, and r²SCAN+rVV10's quantum vibrations of the atoms that the zero-point terms cover, with those under 50 cm⁻¹ raised to that. The spread is that of the methods with dispersion. It isn't the whole error, since tunnelling, other paths, anharmonic motion and the other atoms' entropy are left out. None is given where a barrier is too low for the theory, or from a molecule that the method binds by under 3kT. They haven't been checked against measurements, and aren't rates of growth or etching.", "tables": [{"of": "From the gas over the saddle. It's for a free site and an ideal gas at 1 Torr, and holds while adsorbed molecules mostly desorb again. None is given where they would mostly fill the site.", "rates": [{"celsius": 25, "log10_per_second": {"r²SCAN+rVV10": -14.7, "CCSD(T) on a cluster": -20.2, "HSE06-D3(BJ)": -17.1, "rev-vdW-DF2": -14.5, "RPBE": -20.3, "ωB97M-V": -17.5}, "spread_in_decades": 5.7}, {"celsius": 250, "log10_per_second": {"r²SCAN+rVV10": -7.0, "CCSD(T) on a cluster": -10.1, "HSE06-D3(BJ)": -8.4, "rev-vdW-DF2": -6.9, "RPBE": -10.2, "ωB97M-V": -8.6}, "spread_in_decades": 3.2}, {"celsius": 600, "log10_per_second": {"r²SCAN+rVV10": -2.8, "CCSD(T) on a cluster": -4.7, "HSE06-D3(BJ)": -3.7, "rev-vdW-DF2": -2.8, "RPBE": -4.7, "ωB97M-V": -3.8}, "spread_in_decades": 1.9}]}, {"of": "From the adsorbed complex over the saddle. The molecule can desorb instead, so this doesn't rank gases by how readily they react.", "rates": [{"celsius": 25, "log10_per_second": {"r²SCAN+rVV10": -10.9, "CCSD(T) on a cluster": -15.8, "HSE06-D3(BJ)": -12.4, "rev-vdW-DF2": -9.9, "RPBE": null, "ωB97M-V": -13.5}, "spread_in_decades": 5.9}, {"celsius": 250, "log10_per_second": {"r²SCAN+rVV10": -0.9, "CCSD(T) on a cluster": -3.7, "HSE06-D3(BJ)": -1.7, "rev-vdW-DF2": -0.3, "RPBE": null, "ωB97M-V": -2.4}, "spread_in_decades": 3.4}, {"celsius": 600, "log10_per_second": {"r²SCAN+rVV10": 4.4, "CCSD(T) on a cluster": 2.8, "HSE06-D3(BJ)": 3.9, "rev-vdW-DF2": 4.8, "RPBE": null, "ωB97M-V": 3.5}, "spread_in_decades": 2.0}]}, {"of": "Backwards from the path's end over the saddle.", "rates": [{"celsius": 25, "log10_per_second": {"r²SCAN+rVV10": -31.8, "CCSD(T) on a cluster": -36.8, "HSE06-D3(BJ)": -30.7, "rev-vdW-DF2": -28.7, "RPBE": -26.8, "ωB97M-V": -35.4}, "spread_in_decades": 8.1}, {"celsius": 250, "log10_per_second": {"r²SCAN+rVV10": -12.5, "CCSD(T) on a cluster": -15.3, "HSE06-D3(BJ)": -11.8, "rev-vdW-DF2": -10.7, "RPBE": -9.7, "ωB97M-V": -14.6}, "spread_in_decades": 4.6}, {"celsius": 600, "log10_per_second": {"r²SCAN+rVV10": -2.2, "CCSD(T) on a cluster": -3.9, "HSE06-D3(BJ)": -1.8, "rev-vdW-DF2": -1.1, "RPBE": -0.5, "ωB97M-V": -3.4}, "spread_in_decades": 2.8}]}]}, "notes": ["A separate search over sites and conformers found no product of this equation alone that lies more than 0.05 eV below this path's.", "HSE06-D3(BJ)'s values are less sure, since the program warned of the saddle (dispersion reference change)."], "states": {"about": "All of these are r²SCAN+rVV10's, unless a key names another method. An atom's number is its place in the cell, and a bonded neighbour is any atom within about 1.3 times the sum of the covalent radii, which at a saddle can be a mere contact. Energies count from the surface before the step, with any arriving gas far away. An imaginary wavenumber is from DFT's curvature along a direction that the optimiser's model gave, so its size is a lower limit. Stiff vibrations are the harmonic ones above 1300 cm⁻¹, of the atoms around the reacting bonds alone. Bader's charges are left out where their basins were doubtful, and on a slab with covalent bonds between like atoms, where their signs can mislead. Löwdin's are on another scale, and are too positive by the electrons that their orbitals miss, as their mean shows. A slab's gap and edges are those of the whole thin slab at its k-points, surface states and underside included, so they aren't the material's own. Those points omit Γ, so they can overstate even the slab's gap, and serve only to compare states. Where a molecule has no bound empty level, its LUMO is a state of its box. The dipole is the whole cell's, and is positive where its positive end is on top.", "in_order": [{"state": "the surface before the step", "is": "a minimum", "lengths_Å": {"Si49–Si52": 2.41}, "stiff_vibrations_per_cm": [2160], "bonded_neighbours_Å": {"Si49": "F80 1.61, Ge48 2.38, Ge41 2.38, Si52 2.41", "Si52": "H75 1.49, Si43 2.35, Si44 2.35, Si49 2.41"}, "loewdin_charges_e": {"Si49": 0.75, "Si52": 0.11, "mean of all atoms": 0.04}, "gap_eV": {"r²SCAN+rVV10": 1.65, "HSE06-D3(BJ)": 2.08}, "band_edges_from_the_vacuum_eV": {"r²SCAN+rVV10": {"highest_filled": -5.38, "lowest_empty": -3.73}, "HSE06-D3(BJ)": {"highest_filled": -5.64, "lowest_empty": -3.56}}, "dipole_e_Å": -0.08}, {"state": "the arriving gas", "is": "a molecule of HF", "lengths_Å": {"F81–H82": 0.92}, "stiff_vibrations_per_cm": [4095], "bonded_neighbours_Å": {"F81": "H82 0.92", "H82": "F81 0.92"}, "loewdin_charges_e": {"F81": -0.46, "H82": 0.53, "mean of all atoms": 0.04}, "homo_lumo_gap_eV": {"r²SCAN+rVV10": 9.73, "HSE06-D3(BJ)": 10.74}}, {"state": "the adsorbed complex", "is": "a minimum off the path, the lowest that was found with the gas whole, which may lie at another site", "energy_eV": -0.37, "lengths_Å": {"F81–H82": 0.93, "H82–F80": 1.74, "H82–Si49": 2.82}, "stiff_vibrations_per_cm": [2160, 3793], "bonded_neighbours_Å": {"Si49": "F80 1.65, Ge41 2.38, Ge48 2.38, Si52 2.40", "F80": "Si49 1.65", "F81": "H82 0.93", "H82": "F81 0.93"}, "loewdin_charges_e": {"Si49": 0.69, "F80": -0.47, "F81": -0.47, "H82": 0.49, "mean of all atoms": 0.04}, "gap_eV": {"r²SCAN+rVV10": 1.65, "HSE06-D3(BJ)": 2.07}, "dipole_e_Å": -0.06}, {"state": "the path's start", "is": "a minimum", "energy_eV": -0.32, "lengths_Å": {"Si49–F81": 3.34, "Si52–H82": 3.41, "F81–H82": 0.93, "Si49–Si52": 2.41}}, {"state": "the saddle", "is": "a saddle", "energy_eV": 1.1, "lengths_Å": {"Si49–F81": 2.02, "Si52–H82": 2.02, "F81–H82": 1.02, "Si49–Si52": 2.92}, "angles_deg": {"H82–F81–Si49": 82, "Si52–Si49–F81": 72, "F81–H82–Si52": 159, "Si49–Si52–H82": 47}, "imaginary_wavenumber_per_cm": 358, "stiff_vibrations_per_cm": [2069, 2276], "bonded_neighbours_Å": {"Si49": "F80 1.63, F81 2.02, Ge48 2.37, Ge41 2.37, Si52 2.92", "Si52": "H75 1.51, Si44 2.34, Si43 2.34, Si49 2.92", "F81": "H82 1.02, Si49 2.02", "H82": "F81 1.02"}, "loewdin_charges_e": {"Si49": 0.93, "Si52": -0.06, "F81": -0.37, "H82": 0.39, "mean of all atoms": 0.04}, "gap_eV": {"r²SCAN+rVV10": 1.69, "HSE06-D3(BJ)": 2.12}, "dipole_e_Å": -0.02}, {"state": "the path's end", "is": "a minimum", "energy_eV": -1.59, "lengths_Å": {"Si49–F81": 1.59, "Si52–H82": 1.48, "F81–H82": 2.38, "Si49–Si52": 4.18}, "stiff_vibrations_per_cm": [2167, 2242], "bonded_neighbours_Å": {"Si49": "F81 1.59, F80 1.60, Ge41 2.37, Ge48 2.37", "Si52": "H82 1.48, H75 1.49, Si44 2.35, Si43 2.35", "F81": "Si49 1.59", "H82": "Si52 1.48"}, "loewdin_charges_e": {"Si49": 1.27, "Si52": 0.27, "F81": -0.47, "H82": -0.03, "mean of all atoms": 0.04}, "gap_eV": {"r²SCAN+rVV10": 1.7, "HSE06-D3(BJ)": 2.14}, "dipole_e_Å": -0.09}]}, "structures": {"about": "Positions in Å of the reacting groups and the atoms that hold them, with the vacuum along +z. The minima and saddles are r²SCAN+rVV10's. The slab is periodic in its plane, so two bonded atoms may be printed a cell apart.", "the path's start": "Ge41 4.15 6.75 13.75; Si43 4.00 1.42 13.75; Si44 6.74 4.15 13.72; Ge48 1.40 4.00 13.76; Si49 3.27 4.89 14.94; Si52 4.97 3.19 14.95; H75 5.35 2.84 16.35; F80 2.88 5.27 16.49; F81 2.63 2.85 17.50; H82 2.66 3.78 17.40", "the saddle": "Ge41 4.19 6.76 13.73; Si43 4.01 1.43 13.74; Si44 6.73 4.14 13.74; Ge48 1.39 3.96 13.73; Si49 2.91 5.24 15.02; Si52 4.98 3.17 14.96; H75 5.55 2.60 16.24; F80 1.90 6.26 15.78; F81 3.38 4.77 16.93; H82 4.03 4.12 16.47", "the path's end": "Ge41 4.15 6.79 13.75; Si43 4.04 1.39 13.74; Si44 6.77 4.12 13.74; Ge48 1.37 4.01 13.75; Si49 2.63 5.53 15.06; Si52 5.58 2.58 15.06; H75 6.59 1.57 15.50; F80 1.59 6.56 15.71; F81 3.31 4.85 16.33; H82 4.99 3.17 16.28"}, "run_times": ["r²SCAN+rVV10 relaxation, with the learned potential PET-MAD choosing the steps, 8 runs (80 to 82 atoms): 40 to 129 s each on 16 vCPUs (AMD EPYC, Intel Xeon).", "r²SCAN+rVV10 single point, with a search for lower electronic states, 11 runs (80 to 82 atoms): 59 to 193 s each on 16 vCPUs (AMD EPYC, Intel Xeon).", "search for the step's paths with the learned potential PET-MAD and D3(BJ) (82 atoms): 2,273 s on 16 vCPUs (AMD EPYC).", "starts for a second search with the learned potential PET-MAD and D3(BJ) (82 atoms): 269 s on 8 vCPUs (AMD EPYC).", "searches for saddles and their ends with a learned potential, and not DFT (82 atoms): 27 s on one shared H100.", "single points on a second search's paths with the learned potential PET-MAD and D3(BJ) (82 atoms): 27 s on 4 vCPUs (AMD EPYC).", "r²SCAN+rVV10 relaxation of a molecule in the DFT code, with the learned potential PET-MAD choosing the steps (2 atoms): 11 s on 8 vCPUs (AMD EPYC).", "r²SCAN+rVV10 single point of a molecule in the DFT code, with a search for lower electronic states (2 atoms): 17 s on 8 vCPUs (AMD EPYC).", "r²SCAN+rVV10 search for saddles and their ends in the DFT code, with the learned potential PET-MAD choosing the steps (82 atoms): 429 s on 16 vCPUs (AMD EPYC).", "search for the lowest product with the learned potential PET-MAD and D3(BJ) (82 atoms): 316 s on 16 vCPUs (AMD EPYC).", "first guesses at the step's saddles with the learned potential PET-MAD and D3(BJ) (82 atoms): 247 s on 16 vCPUs (AMD EPYC).", "relaxations with a learned potential, and not DFT (82 atoms): 27 s on one shared H100.", "checks of the proposed structures with the learned potential PET-MAD and D3(BJ) (82 atoms): 13 s on 8 vCPUs (AMD EPYC).", "rev-vdW-DF2 single point of a molecule in the DFT code, with a search for lower electronic states (2 atoms): 9 s on 8 vCPUs (AMD EPYC).", "RPBE single point of a molecule in the DFT code, with a search for lower electronic states (2 atoms): 6 s on 8 vCPUs (AMD EPYC).", "HSE06-D3(BJ) single point of a molecule in the DFT code, with a search for lower electronic states (2 atoms): 12 s on 8 vCPUs (AMD EPYC).", "ωB97M-V single point of a molecule in the DFT code, with a search for lower electronic states (2 atoms): 30 s on 8 vCPUs (AMD EPYC).", "rev-vdW-DF2 single point, with a search for lower electronic states (80 atoms): 74 s on 16 vCPUs (Intel Xeon).", "RPBE single point, with a search for lower electronic states (80 atoms): 53 s on 16 vCPUs (AMD EPYC).", "HSE06-D3(BJ) single point, with a search for lower electronic states (80 atoms): 15 s on one H200.", "ωB97M-V single point, with a search for lower electronic states (80 atoms): 34 s on one H200.", "rev-vdW-DF2 single points on 3 structures in the DFT code, with a search for lower electronic states (82 atoms): 427 s on 16 vCPUs (Intel Xeon).", "RPBE single points on 3 structures in the DFT code, with a search for lower electronic states (82 atoms): 178 s on 16 vCPUs (AMD EPYC).", "HSE06-D3(BJ) single points on 3 structures in the DFT code, with a search for lower electronic states (82 atoms): 43 s on one H200.", "ωB97M-V single points on 3 structures in the DFT code, with a search for lower electronic states (82 atoms): 115 s on one H200.", "r²SCAN+rVV10 force constants by finite differences in the DFT code, 4 runs (80 to 82 atoms): 468 to 739 s each on 16 vCPUs (AMD EPYC, Intel Xeon).", "r²SCAN+rVV10 force constants by finite differences in the DFT code (2 atoms): 25 s on 8 vCPUs (AMD EPYC).", "single points of a molecule or a capped cluster in HSE06-D3(BJ), ωB97M-V, r²SCAN+rVV10, in a triple-zeta basis, in the DFT code, 5 runs (2 to 25 atoms): 3 to 61 s each on 8 vCPUs (AMD EPYC).", "CCSD(T) of a molecule or a capped cluster in a triple-zeta basis, with MP2 in a quadruple-zeta one, in the DFT code, 4 runs (23 to 25 atoms): 135 to 226 s each on 32 vCPUs (AMD EPYC, Intel Xeon).", "CCSD(T) of a molecule or a capped cluster in a triple-zeta basis, with MP2 in a quadruple-zeta one, in the DFT code (2 atoms): 4 s on 8 vCPUs (AMD EPYC)."]}